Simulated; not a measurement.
{"material": "amorphous SiO₂/largely crystalline HfO₂ with an oxide layer of 50% La and 50% Mo", "family": "dipole layers between amorphous silica and largely crystalline hafnia", "design": {"dopant": "La", "codopant": "Mo", "share": 50}, "added_cations_1e14_per_cm2": {"La": 3.63, "Mo": 3.63}, "method": "Learned potentials made this structure. NEP89 quenched the two films, and PET-MAD relaxed them, and then, with every mass set to 25 u, melted the middle of the stack at 5000 K, held it at 3200 K for 4.5 ps, cooled it to 1400 K in 9 ps and then to 100 K, and relaxed it. r²SCAN at 500 eV (PAW, Γ point, dipole correction) then relaxed it for up to 12 steps, towards 0.12 eV/Å. Atoms tagged 0 stayed where the potentials put them, and those tagged 2 moved as one body. The undoped stacks' and crystalline oxides' values were calculated beforehand in the DFT code, with the same PAW files. A threshold shift is the vacuum step of a blank, which is the same stack with a layer of HfO₂, less this stack's.", "check_against_measurements": "This method missed its check: for six elements, differences between mean shifts were 0.32 V off, where 0.25 was allowed and predicting no change gives 0.44. That supports a large change's direction, and not its size. The other quantities are unchecked. No measured shift was compared for Mo.", "limits": "There is no silicon channel, gate metal or fixed charge, and the layer was put at the interface by hand. The potentials have no explicit long-range electrostatics. PET-MAD's energies favour large dipoles more than r²SCAN's do, so it probably exaggerates differences between layers. The slab's free faces can set its gap. The melt's height is fixed by an assumed volume for each oxide, which the added thickness mostly repeats.", "note": "This is one small glass. Its step scatters from glass to glass by 0.6 to 1.2 V, depending on the layer, so only the mean of many is a prediction. A state's shares are as the DFT code divides it among the atoms, and another division would give other shares.", "zero_of_the_shifts": "The blank only adds HfO₂ to HfO₂, which should shift nothing, yet its vacuum step lies 0.26 ± 0.05 V from that of the stack with no layer, for an unknown cause. So the zero of these shifts is unsure by about that much, and those from the blank were mostly more negative than the measured ones.", "threshold_shift_of_all_cells_V": {"mean": -0.446, "standard_error": 0.066, "cells": 127, "mean_from_the_stack_with_no_layer": -0.179}, "r2SCAN": {"vacuum_step_hafnia_less_silica_eV": -1.961, "slab_gap_eV": 3.06, "highest_filled_state_shares": {"O": 0.94, "Si": 0.03, "Hf": 0.0, "La": 0.03, "Mo": 0.0}, "lowest_empty_state_shares": {"O": 0.37, "Si": 0.0, "Hf": 0.05, "La": 0.02, "Mo": 0.56}, "threshold_shift_V": 0.592, "largest_force_left_eV_per_angstrom": 0.098, "dopants": {"La": {"effective_coordination_number": 5.91, "oxygen_bond_angstrom": 2.471, "share_of_its_oxygens_on_Si": 0.35, "share_of_its_oxygens_on_Hf": 0.35}, "Mo": {"effective_coordination_number": 4.18, "oxygen_bond_angstrom": 1.805, "share_of_its_oxygens_on_Si": 0.11, "share_of_its_oxygens_on_Hf": 0.47}}, "Si_O_Si_bridges": 44, "oxygens_on_one_Si": 9, "O_O_bonds": 0}, "structure_from_the_learned_potentials": {"cell_angstrom": [10.5, 10.5, 30.0], "elements": "O O Si O O O O Si Si O O Si O O O Si O O Si Si Si O O Si O O O Si O O Si Si O O O O O Si Si O O O Si Si O O Si O O Si O O O O O O O O O Si O Si Si O O O O Si Si O O Si Hf O O O Hf Hf O O O Hf O Hf O Hf Hf O O Hf Hf O O O O Hf O O O O Hf Hf O Hf Hf O O O O O O O O O Hf Hf Hf Hf O O O O O Hf O O Hf O O O O Hf O O O Hf Hf O O O Hf O O O La O O La O O Mo O O O O Mo O O Mo O O O O O La O O La O Mo", "tags": "10001011101011000110110111110011001110110101000100010101111001010000100011221212111121222222212221121212211211221112122212211111111212221122122111111111111111111111111111", "positions_angstrom": [[9.91, 2.995, 10.053], [0.514, 7.755, 7.966], [7.578, 5.099, 6.005], [5.448, 2.96, 7.359], [9.575, 0.769, 11.242], [6.96, 9.418, 5.788], [9.782, 8.879, 10.596], [10.022, 3.835, 11.443], [2.73, 0.453, 9.503], [1.35, 4.02, 5.42], [8.688, 9.518, 12.997], [0.034, 3.964, 6.405], [1.336, 1.214, 9.868], [2.961, 2.295, 16.159], [3.249, 5.728, 5.651], [6.077, 6.374, 8.258], [7.47, 6.648, 5.431], [9.734, 6.33, 9.59], [10.214, 1.413, 9.913], [3.808, 7.034, 6.415], [5.142, 2.672, 10.991], [0.93, 4.623, 11.433], [5.039, 7.69, 5.586], [1.17, 2.026, 19.39], [2.906, 5.67, 12.366], [5.115, 9.205, 9.57], [7.391, 9.901, 10.588], [6.503, 6.885, 11.343], [6.71, 7.757, 7.692], [0.316, 5.029, 7.596], [6.203, 10.447, 9.643], [4.096, 8.75, 10.791], [4.504, 6.445, 7.789], [2.979, 3.756, 7.492], [3.756, 9.917, 16.71], [3.317, 10.239, 10.877], [0.461, 7.044, 11.834], [4.164, 3.02, 8.316], [9.62, 7.296, 10.879], [3.943, 2.57, 12.031], [4.05, 3.232, 5.168], [1.826, 6.046, 9.58], [5.555, 2.891, 5.753], [8.773, 9.872, 11.42], [9.461, 0.794, 8.599], [3.743, 1.508, 8.724], [9.966, 0.881, 7.069], [5.672, 1.242, 10.436], [0.534, 10.145, 6.757], [2.902, 4.169, 5.9], [2.411, 9.718, 8.496], [6.178, 6.302, 9.869], [6.595, 4.036, 5.24], [6.475, 3.27, 11.69], [0.008, 2.388, 6.793], [5.386, 1.156, 15.003], [6.38, 5.71, 12.522], [5.314, 7.97, 11.769], [2.872, 7.748, 10.989], [0.559, 6.25, 8.607], [9.084, 4.483, 5.839], [7.338, 4.341, 12.488], [1.488, 8.949, 7.41], [4.664, 3.641, 9.732], [8.576, 0.774, 6.259], [6.12, 1.372, 5.577], [6.996, 5.216, 7.54], [7.029, 0.372, 6.514], [1.895, 6.291, 11.236], [2.605, 8.134, 6.524], [6.599, 0.377, 8.138], [6.583, 7.89, 6.067], [10.156, 9.018, 17.527], [6.772, 8.429, 17.107], [6.506, 5.584, 24.824], [1.587, 0.336, 23.018], [3.382, 4.034, 20.489], [2.698, 9.083, 23.3], [0.314, 1.558, 20.695], [9.364, 3.834, 22.82], [0.178, 8.664, 20.72], [2.674, 8.198, 16.864], [2.358, 0.953, 19.124], [10.437, 4.621, 18.463], [4.064, 2.086, 24.788], [4.823, 5.892, 18.121], [0.112, 0.332, 24.405], [4.117, 0.337, 22.824], [9.312, 2.086, 24.779], [2.701, 2.086, 23.309], [7.948, 5.583, 23.296], [9.311, 5.588, 24.775], [6.507, 9.079, 24.825], [5.283, 0.058, 19.554], [1.255, 2.084, 24.832], [5.362, 0.33, 24.409], [4.114, 3.833, 22.825], [7.644, 6.001, 21.167], [2.334, 7.816, 14.894], [6.833, 3.831, 23.017], [5.769, 6.82, 21.145], [5.361, 7.331, 24.402], [3.758, 4.153, 18.514], [5.362, 3.832, 24.41], [7.95, 2.083, 23.302], [8.782, 3.669, 18.936], [3.341, 7.166, 18.849], [1.584, 3.834, 23.019], [5.078, 5.259, 20.265], [8.655, 8.119, 18.78], [9.362, 7.332, 22.813], [6.834, 0.332, 23.015], [0.122, 6.071, 19.935], [1.512, 3.615, 19.752], [9.677, 10.454, 20.716], [0.109, 3.834, 24.408], [9.12, 7.272, 20.58], [2.698, 5.585, 23.302], [1.254, 5.586, 24.826], [9.366, 0.337, 22.817], [9.142, 8.486, 15.852], [4.112, 7.331, 22.818], [6.507, 2.08, 24.828], [6.945, 9.626, 18.978], [8.03, 9.022, 21.165], [3.272, 2.151, 21.228], [3.64, 0.298, 20.509], [4.816, 4.579, 16.427], [2.598, 5.75, 21.187], [7.676, 0.253, 17.376], [8.459, 2.669, 16.31], [0.109, 7.333, 24.4], [6.837, 5.841, 17.933], [1.581, 7.334, 23.008], [4.064, 9.082, 24.775], [7.948, 9.082, 23.294], [8.81, 1.814, 18.215], [10.071, 0.106, 18.668], [6.832, 7.333, 23.007], [1.256, 9.08, 24.825], [1.849, 7.411, 20.173], [9.313, 9.084, 24.77], [4.062, 5.586, 24.78], [7.841, 3.732, 13.906], [0.578, 9.247, 14.112], [2.846, 9.017, 21.099], [0.277, 3.458, 15.167], [4.235, 6.591, 14.139], [4.995, 9.132, 14.372], [2.842, 4.719, 14.839], [7.815, 6.878, 16.839], [0.292, 2.426, 18.047], [8.008, 0.823, 19.908], [8.676, 4.722, 11.647], [1.625, 4.803, 17.232], [3.087, 3.976, 16.49], [8.071, 7.276, 11.437], [2.627, 0.342, 14.032], [9.294, 2.725, 14.714], [9.494, 0.95, 14.618], [4.27, 7.029, 16.501], [5.914, 7.897, 19.626], [9.404, 5.981, 17.222], [10.167, 2.891, 12.764], [2.155, 3.362, 13.063], [1.124, 7.902, 18.237], [1.077, 9.591, 16.265], [7.401, 9.901, 15.11], [7.246, 6.495, 15.269], [4.071, 0.02, 15.027]]}, "structure_after_r2SCAN": {"cell_angstrom": [10.5, 10.5, 30.0], "elements": "O O Si O O O O Si Si O O Si O O O Si O O Si Si Si O O Si O O O Si O O Si Si O O O O O Si Si O O O Si Si O O Si O O Si O O O O O O O O O Si O Si Si O O O O Si Si O O Si Hf O O O Hf Hf O O O Hf O Hf O Hf Hf O O Hf Hf O O O O Hf O O O O Hf Hf O Hf Hf O O O O O O O O O Hf Hf Hf Hf O O O O O Hf O O Hf O O O O Hf O O O Hf Hf O O O Hf O O O La O O La O O Mo O O O O Mo O O Mo O O O O O La O O La O Mo", "tags": "10001011101011000110110111110011001110110101000100010101111001010000100011221212111121222222212221121212211211221112122212211111111212221122122111111111111111111111111111", "positions_angstrom": [[9.945, 3.054, 9.95], [0.514, 7.755, 7.966], [7.578, 5.099, 6.005], [5.448, 2.96, 7.359], [9.558, 0.852, 11.204], [6.96, 9.418, 5.788], [9.812, 8.949, 10.568], [10.038, 3.936, 11.313], [2.725, 0.464, 9.49], [1.35, 4.02, 5.42], [8.661, 9.66, 12.927], [0.034, 3.964, 6.405], [1.337, 1.236, 9.857], [3.043, 2.7, 16.125], [3.249, 5.728, 5.651], [6.077, 6.374, 8.258], [7.47, 6.648, 5.431], [9.738, 6.366, 9.58], [10.224, 1.467, 9.872], [3.808, 7.034, 6.415], [5.169, 2.704, 10.981], [0.942, 4.717, 11.335], [5.039, 7.69, 5.586], [1.175, 2.604, 19.197], [2.953, 5.722, 12.257], [5.089, 9.242, 9.529], [7.394, 9.909, 10.518], [6.52, 6.964, 11.303], [6.71, 7.757, 7.692], [0.316, 5.029, 7.596], [6.181, 10.473, 9.625], [4.094, 8.804, 10.762], [4.504, 6.445, 7.789], [2.979, 3.756, 7.492], [3.737, 10.323, 16.486], [3.317, 10.284, 10.876], [0.48, 7.106, 11.782], [4.164, 3.02, 8.316], [9.638, 7.361, 10.848], [4.003, 2.606, 12.048], [4.05, 3.232, 5.168], [1.866, 6.094, 9.522], [5.555, 2.891, 5.753], [8.768, 9.942, 11.344], [9.461, 0.794, 8.599], [3.743, 1.508, 8.724], [9.966, 0.881, 7.069], [5.683, 1.259, 10.445], [0.534, 10.145, 6.757], [2.902, 4.169, 5.9], [2.411, 9.718, 8.496], [6.182, 6.331, 9.862], [6.595, 4.036, 5.24], [6.523, 3.317, 11.626], [0.008, 2.388, 6.793], [5.379, 1.55, 14.861], [6.39, 5.785, 12.455], [5.329, 8.045, 11.732], [2.873, 7.808, 10.953], [0.559, 6.25, 8.607], [9.084, 4.483, 5.839], [7.363, 4.444, 12.366], [1.488, 8.949, 7.41], [4.667, 3.652, 9.72], [8.576, 0.774, 6.259], [6.12, 1.372, 5.577], [6.996, 5.216, 7.54], [7.029, 0.372, 6.514], [1.904, 6.336, 11.175], [2.605, 8.134, 6.524], [6.599, 0.377, 8.138], [6.583, 7.89, 6.067], [10.177, 9.594, 17.324], [6.79, 8.948, 16.854], [6.495, 6.181, 24.577], [1.576, 0.933, 22.771], [3.405, 4.613, 20.282], [2.687, 9.68, 23.052], [0.292, 2.144, 20.485], [9.353, 4.431, 22.572], [0.172, 9.241, 20.506], [2.656, 8.611, 16.648], [2.346, 1.515, 18.92], [10.446, 5.17, 18.272], [4.053, 2.683, 24.541], [4.88, 6.425, 17.892], [0.101, 0.93, 24.158], [4.106, 0.934, 22.577], [9.302, 2.682, 24.532], [2.69, 2.683, 23.061], [7.937, 6.18, 23.049], [9.3, 6.186, 24.528], [6.497, 9.676, 24.577], [5.284, 0.603, 19.314], [1.244, 2.681, 24.585], [5.352, 0.927, 24.162], [4.104, 4.43, 22.577], [7.641, 6.596, 20.928], [2.262, 8.102, 14.73], [6.823, 4.428, 22.77], [5.773, 7.423, 20.896], [5.35, 7.928, 24.155], [3.837, 4.656, 18.33], [5.351, 4.429, 24.162], [7.939, 2.68, 23.054], [8.783, 4.245, 18.758], [3.318, 7.647, 18.615], [1.574, 4.431, 22.771], [5.093, 5.844, 20.075], [8.668, 8.68, 18.546], [9.351, 7.93, 22.566], [6.823, 0.929, 22.767], [0.127, 6.635, 19.735], [1.542, 4.182, 19.56], [9.67, 11.024, 20.482], [0.098, 4.431, 24.16], [9.125, 7.844, 20.333], [2.687, 6.182, 23.055], [1.243, 6.183, 24.579], [9.355, 0.934, 22.57], [9.156, 8.931, 15.71], [4.101, 7.928, 22.571], [6.496, 2.677, 24.581], [6.937, 10.176, 18.705], [8.014, 9.589, 20.926], [3.292, 2.725, 20.995], [3.649, 0.871, 20.269], [4.831, 5.11, 16.22], [2.596, 6.326, 20.962], [7.669, 0.808, 17.156], [8.56, 3.171, 16.144], [0.098, 7.93, 24.152], [6.888, 6.394, 17.713], [1.57, 7.931, 22.76], [4.053, 9.678, 24.527], [7.937, 9.679, 23.047], [8.796, 2.388, 18.033], [10.073, 0.686, 18.452], [6.821, 7.93, 22.76], [1.245, 9.677, 24.577], [1.85, 7.975, 19.952], [9.302, 9.681, 24.522], [4.052, 6.183, 24.532], [7.906, 3.93, 13.792], [0.553, 9.556, 13.93], [2.855, 9.6, 20.856], [0.435, 3.64, 14.978], [4.212, 6.866, 14.013], [4.886, 9.549, 14.106], [2.85, 5.014, 14.684], [7.88, 7.398, 16.588], [0.285, 2.997, 17.867], [7.992, 1.365, 19.69], [8.679, 4.804, 11.482], [1.664, 5.28, 17.054], [3.122, 4.4, 16.369], [8.085, 7.369, 11.405], [2.537, 0.813, 13.892], [9.397, 2.986, 14.566], [9.453, 1.199, 14.567], [4.338, 7.562, 16.296], [5.887, 8.429, 19.331], [9.457, 6.493, 17.005], [10.171, 3.004, 12.641], [2.199, 3.488, 13.02], [1.11, 8.462, 18.06], [1.107, 10.035, 16.039], [7.338, 10.324, 14.917], [7.311, 6.991, 15.029], [4.035, 0.444, 14.813]]}, "run_times": ["melt and quench of 2 cells with the learned potential PET-MAD, 64 runs (170 atoms): 2,538 to 6,444 s each on 4 vCPUs (AMD EPYC, Intel Xeon).", "r²SCAN relaxation, 128 runs (170 atoms): 143 to 1,009 s each on 16 vCPUs (AMD EPYC, Intel Xeon).", "HSE06 single point, 4 runs (170 atoms): 505 to 1,265 s each on 16 vCPUs (AMD EPYC, Intel Xeon)."]}